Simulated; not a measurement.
{"formula": "Cr9FeB6", "space_group": "I4/m", "property": "Bader charges", "method": {"name": "r²SCAN, with Bader's analysis of the density", "program": "our DFT code", "known_error": "In our tests on over 100 crystals, our DFT code's and VASP's mean charges of an element differed by 0.01 e in the median, and by about 0.3 e at most, in perchlorates, where our DFT code's match a calculation with all the electrons."}, "notes": ["Sites are numbered by element in the order of the structure's list, and are given only where an element's atoms differ by 0.05 e or more.", "A Bader charge is not an oxidation state: in a salt it's usually smaller, and in an alloy it also counts how the atoms share the space.", "Our own script averages the atoms' charges, and gives any maximum of the density on a bond between two like atoms of a non-metal or metalloid to those atoms.", "Electrons between the atoms, as in an electride, count as an atom's unless the density has a maximum there.", "The remaining notes are on the crystal's structure and ground state.", "r²SCAN puts the magnetic metals Cr, Fe and Co too low in energy beside many of their compounds, so one that has been made can seem unstable, most of all where that element is among its competing phases.", "r²SCAN can give a metal moments that are too large, or that the real one lacks, and can choose the wrong order."], "values": {"mean_charges_e": {"Cr": 0.71, "Fe": 0.18, "B": -1.09}, "charges_of_unlike_sites_e": {"Cr1": 0.65, "Cr2": 0.71, "B1": -1.23, "B2": -1.02}, "mean_basin_volumes_Å3": {"Cr": 9.2, "Fe": 9.2, "B": 8.9}}, "structure": {"cell": {"a": 5.4, "c": 9.994}, "sites": [["Cr", "2a", 0, 0, 0], ["Cr", "16i", 0.1719, 0.3262, 0.1464], ["Fe", "2b", 0, 0, 0.5], ["B", "4e", 0, 0, 0.248], ["B", "8h", 0.1199, 0.6154, 0]], "relaxed_in": "r²SCAN", "starting_structure": "a calculated one from the Materials Project"}, "ground_state": {"method": "r²SCAN", "program": "our DFT code", "energy_above_hull_meV_per_atom": 42, "magnetic_order": "antiferromagnetic"}, "run_times": {"this_property": ["Our DFT code, r²SCAN single point with Bader charges (32 atoms, 300 k-points, spin-polarised): 2.0 min on 16 vCPUs (AMD EPYC)."]}}